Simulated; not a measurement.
{"formula": "CrNi5As", "space_group": "P4/mmm", "property": "relaxed structure and formation energy", "method": {"name": "r²SCAN", "program": "dft", "known_error": "On magnetic metals in our tests, it missed measured formation enthalpies by 0.08 eV per atom and volumes by 2% on average. Its competing phases and elements may have used any of our builds. Put on one zero, their energies agreed within 0.13 meV per atom in nine of ten, but about one magnetic run in fifty ended in another state."}, "notes": ["A learned potential took the relaxation's first steps, and DFT finished it. No distortion of lower symmetry was looked for, except any that an order of spins or orbitals brings, so the crystal may be unstable against one.", "The hull is built from a list of measured and predicted phases of these elements, in the same method. Most of those were relaxed by a learned potential and then loosely by DFT, which in a few left the potential's cell as it was.", "In our tests the cohesive energies of 22 transition metals missed by 0.4 eV per atom on average, and a compound carries its elements' errors in proportion.", "The states at the Fermi level are averaged over about 0.1 eV.", "A label such as Ni1 counts that element's sites, in the structure's order.", "Our list of phases has no other structure of this formula, so none was compared.", "r²SCAN puts the magnetic metals Cr, Fe and Co too low in energy beside many of their compounds, so one that has been made can seem unstable, most of all where that element is among its competing phases. In our tests, the formation energies of CoSb, Co₂P, Zr₂Co, HfCo₂, FeGe, FeSi and Cr₃Si lay about 0.1 to 0.2 eV per atom above measured ones, but those of Pt's alloys with Cr or Fe (CrPt₃, FePt, FePt₃ and Fe₃Pt) lay about as far below.", "r²SCAN can give a metal moments that are too large, or that the real one lacks, and can choose the wrong order."], "structure": {"cell": {"a": 3.592, "c": 6.491}, "sites": [["Cr", "1a", 0, 0, 0], ["Ni", "1c", 0.5, 0.5, 0], ["Ni", "4i", 0, 0.5, 0.2707], ["As", "1d", 0.5, 0.5, 0.5]], "relaxed_in": "r²SCAN", "before_relaxation": {"source": "a calculated one from the Alexandria database", "space_group": "P4/mmm", "cell": {"a": 3.612, "c": 6.59}, "sites": [["Cr", "1a", 0, 0, 0], ["Ni", "1c", 0.5, 0.5, 0], ["Ni", "4i", 0, 0.5, 0.2677], ["As", "1d", 0.5, 0.5, 0.5]]}}, "values": {"formation_energy_eV_per_atom": -0.062, "energy_above_hull_meV_per_atom": 82, "cohesive_energy_eV_per_atom": 4.29, "band_gap_eV": 0.0, "states_at_fermi_level_per_eV_per_atom": 0.97, "unenhanced_sommerfeld_coefficient_mJ_per_K2_per_mol_of_atoms": 2.28, "density_g_per_cm3": 8.33, "volume_Å3_per_atom": 11.97, "magnetic_order": "ferromagnetic", "kind_of_order_is_decided_in_this_method": true, "net_moment_μB_per_formula_unit": 3.12, "dimensions_of_bonding": 3, "is_polar": false, "nearest_neighbours_Å": {"Ni–As": 2.33, "Cr–Ni": 2.51, "Ni–Ni": 2.51}, "neighbours": {"Cr": "12 Ni (8 at 2.51 and 4 at 2.54 Å) [cuboctahedron]", "Ni1": "8 Ni at 2.51 Å and 4 Cr at 2.54 Å [cuboctahedron]", "Ni2": "2 As at 2.33 Å, 2 Cr at 2.51 Å and 7 Ni (2 at 2.51, 4 at 2.54 and 1 at 2.98 Å)", "As": "8 Ni at 2.33 Å [AsNi₈ cube]"}, "shortest_distances_of_other_pairs_Å": {"Cr–Cr": 3.59}, "lowest_mixture_of_other_formulas": [{"formula": "Ni", "share_of_atoms": 0.571}, {"formula": "CrNiAs", "space_group": "P-62m", "share_of_atoms": 0.429, "formation_energy_eV_per_atom": -0.336, "structure_is_from": "the Materials Project"}], "energy_above_that_mixture_meV_per_atom": 82}, "notes_on_the_results": {"notes": ["The formation energy is relative to antiferromagnetic bcc Cr, ferromagnetic fcc Ni and black As (not its usual form)."]}, "run_times": {"relaxation_and_ground_state": ["The learned potential PET-OMat, first guess at the structure, which DFT may not use (7 atoms): 13 s on 4 vCPUs (AMD EPYC).", "r²SCAN single point, 8 runs: from 10 s (7 atoms, 100 k-points, spin-polarised) to 34 s (14 atoms, 256 k-points, spin-polarised, light settings) on 4 vCPUs (AMD EPYC), summing to 2.9 min.", "r²SCAN single point, 4 runs (spin-polarised): from 13 s (14 atoms, 256 k-points, light settings) to 22 s (28 atoms, 128 k-points, light settings) on 16 vCPUs (AMD EPYC), summing to 66 s.", "r²SCAN relaxation, 2 runs (spin-polarised): 12 s (7 atoms, 432 k-points, 6 steps) and 23 s (14 atoms, 512 k-points, 4 steps) on 16 vCPUs (AMD EPYC).", "r²SCAN single point (14 atoms, 512 k-points, spin-polarised): 76 s on 16 vCPUs (AMD EPYC).", "r²SCAN relaxation (14 atoms, 512 k-points, spin-polarised, 4 steps): 3.9 min on 16 vCPUs (AMD EPYC).", "r²SCAN single point with band energies (7 atoms, 1,024 k-points, bands at 233 k-points, spin-polarised): 15 s on 16 vCPUs (AMD EPYC).", "Together these used 2.1 vCPU-hours."]}}